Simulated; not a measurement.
{"formula": "EuSe2", "space_group": "I4/mcm", "property": "relaxed structure and ground state", "method": {"name": "BEEF-vdW", "program": "VASP 6.6.1", "in_general": "The crystal is relaxed with density functional theory in VASP, a plane-wave PAW code, using BEEF-vdW, a nonlocal van der Waals functional that was trained on molecules, solids and surfaces, with spin. DFT starts from a learned potential's guess (PET-MAD or PET-OMat) where that lies near the starting structure, and from the starting structure too where the guess goes far. A few collinear magnetic orders are tried wherever a moment survives, and the relaxation keeps the starting symmetry unless such an order lowers it. All this is at 0 K, for perfectly ordered crystals, without zero-point energy, spin–orbit coupling or a Hubbard U. VASP gives the energies, forces and stresses, and our own optimiser moves the atoms and the cell, with the stress corrected for the finite cutoff.", "caveats": ["The ground state's runs didn't search the filling of the open d or f shell, so a state of lower energy, perhaps with a gap, may have been missed."]}, "notes": ["Eu's 4f electrons are in the valence. Functionals often place such levels poorly, and we haven't tested BEEF-vdW on them."], "caution": "Some of these results are doubtful; see the notes after them.", "values": {"volume_Å3_per_atom": 27.35, "density_g_per_cm3": 6.27, "formation_energy_eV_per_atom": -1.362, "band_gap_eV": 0.0, "magnetic_order": "ferromagnetic", "net_spin_moment_μB_per_formula_unit": 7.0, "largest_atomic_spin_moment_μB": 6.83}, "structure": {"cell": {"a": 6.467, "c": 7.848}, "sites": [["Eu", "4a", 0, 0, 0.25], ["Se", "8h", 0.1358, 0.6358, 0]], "relaxed_in": "BEEF-vdW", "starting_structure": "a calculated one from the Alexandria database", "before_relaxation": {"space_group": "I4/mcm", "cell": {"a": 6.371, "c": 7.768}, "sites": [["Eu", "4a", 0, 0, 0.25], ["Se", "8h", 0.1379, 0.6379, 0]]}}, "notes_on_the_results": {"notes": ["Relaxed EuSe₂: space group I4/mcm, 6 atoms in the primitive cell, 27.35 Å³ per atom, 6.27 g/cm³", "Neighbours: Eu has 8 Se at 3.19 Å [EuSe₈ square antiprism]. Se has 1 Se at 2.48 Å and 4 Eu at 3.19 Å. The shortest Eu–Eu distance is 3.92 Å.", "Formation energy: −1.362 eV per atom, from distorted bcc Eu (space group Cmme, antiferromagnetic in BEEF-vdW) and trigonal Se (space group P3_121).", "Magnetism: undecided, since the lowest states are too close to rank with confidence. One has opposed spins and no net moment, and the results here are for another, which is ferromagnetic, with a net moment of 7.00 μB per formula unit (μ₀M = 0.994 T). The pairs that Se bridges at over 140° are Eu–Se–Eu at 6.03 Å (142°). The moments within atomic spheres, whose radii are about 0.4 of each atom's shortest bond and so grow with it, are Eu 6.83 μB.", "This is the lowest state found from seven collinear starts. On the structure relaxed from parallel spins, rougher runs with fewer k-points give the states these energies in meV per Eu, by the share of Eu–Eu pairs that are opposed: parallel, 0; none at 3.92 Å, half at 4.57 Å and half at 6.03 Å, +1.3; none at 3.92 Å, all at 4.57 Å and all at 6.03 Å, +2.1; half at 3.92 Å, half at 4.57 Å and half at 6.03 Å, +3.3. With the full k-points, and relaxed only where that promised a gain, the best other state lies 1.6 meV per Eu higher. The list leaves out further states, from +3.8 up.", "Band gap (BEEF-vdW): none, as the valence and conduction bands overlap, by at least 0.27 eV. The density of states at the Fermi level, averaged over about 0.1 eV, is 0.17 per eV per atom. Its spin polarisation is 72%, in favour of the majority spin. It is on the verge of being a half-metal, and isn't counted as one: the minority spin has a gap of 0.76 eV, with the Fermi level within 0.05 eV of its upper edge."]}, "run_times": {"this_calculation": ["The learned potential PET-OMat, first guess at the structure, which DFT may not use (6 atoms): 10 s on 4 vCPUs (AMD EPYC).", "VASP, BEEF-vdW single point, 13 runs (spin-polarised): from 38 s (6 atoms, 3×3×3 k-mesh, light settings) to 31 min (12 atoms, 108 k-points, light settings) on 16 vCPUs, summing to 99 min.", "The learned potential PET-OMat, finite-difference Hessian to precondition DFT's relaxation (6 atoms): 11 s on 4 vCPUs (AMD EPYC).", "VASP, BEEF-vdW relaxation (6 atoms, 5×5×5 k-mesh, spin-polarised, 3 steps): 3.8 min on 16 vCPUs (AMD EPYC).", "VASP, BEEF-vdW single point with band energies (6 atoms, 360 k-points, bands at 394 k-points, spin-polarised): 12 min on 16 vCPUs (AMD EPYC).", "Together these used 31 vCPU-hours."]}}